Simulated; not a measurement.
{"formula": "HfRhGa", "space_group": "P-62m", "property": "surface energy and work function", "of": {"face": "(1 0 -1 0)", "terminations": ["half a plane of Ga, with Rh at 0.36 Å beneath it as cut", "half a plane of Ga, with HfRhGa at 1.74 Å beneath it as cut"]}, "method": {"name": "r²SCAN on a slab", "program": "dft", "known_error": "In our r²SCAN tests, work functions were 0.2 eV too low on average and up to 0.7 (37 faces of 16 crystals), and five elements' mean surface energies within 21% of measurement; compounds' are untested."}, "notes": ["The surface stress is rough: in our test on one face of a metal, it went from 0.8 to 1.9 N/m with the mesh and the thickness.", "The cut leaves half of one plane on each side, and a face that ends in a whole plane can have very different values.", "The slab's two sides differ, so its energy and stress are their means, and any pair of numbers is in the order of the terminations.", "The slab is bare and stoichiometric. A learned potential (PET-OMat) chose its cut and starting positions, from which r²SCAN relaxed it, with its middle held. A reconstruction may have been missed, and no other thickness was tried.", "The values leave out spin–orbit coupling."], "structure": {"cell": {"a": 7.28, "c": 3.237}, "sites": [["Hf", "3f", 0.3894, 0, 0], ["Rh", "1a", 0, 0, 0], ["Rh", "2d", "1/3", "2/3", 0.5], ["Ga", "3g", 0.7239, 0, 0.5]], "relaxed_in": "r²SCAN", "starting_structure": "a calculated one from the Materials Project", "slab": {"atoms": 36, "thickness_A": 12.6, "surface_cell": {"a": 3.24, "b": 14.56, "gamma": 90.0}}}, "values": {"mean_surface_energy_J_per_m2": 2.05, "work_function_eV": [4.31, 4.41], "mean_tensile_surface_stress_averaged_over_directions_N_per_m": 1.2, "outer_atoms_move_out_from_slab_middle_A": [{"Ga": 0.08}, {"Ga": -0.53}]}, "ground_state": {"method": "r²SCAN", "program": "dft", "energy_above_hull_meV_per_atom": 0, "magnetic_order": "none"}, "notes_on_the_results": {"notes": ["The cut breaks 21.2 Hf–Ga (2.92 to 3.00 Å), 12.7 Hf–Rh (2.77 to 2.83 Å) and 12.7 Rh–Ga (2.58 to 2.66 Å) bonds per nm², for the two new faces together.", "Another cut of this face gives 2.03 J/m², as the mean of its two sides.", "Another cut of this face gives 2.09 J/m²."]}, "run_times": {"this_property": ["The learned potential PET-OMat, first guess at the structure, which DFT may not use (9 atoms): 14 s on 4 vCPUs (AMD EPYC).", "The learned potential PET-OMat, screening and relaxations of candidate slabs, 3 runs (at most 112 atoms): from 50 s (1 face) to 3.2 min (10 faces) on 16 vCPUs (AMD EPYC), summing to 5.5 min.", "r²SCAN relaxation in a fixed cell, 6 runs (cell with vacuum): from 49 s (18 atoms, 60 k-points, 6 steps) to 5.2 min (54 atoms, 24 k-points, 6 steps) on 16 vCPUs, summing to 13 min.", "r²SCAN single point, 8 runs: from 44 s (18 atoms, 136 k-points, cell with vacuum) to 4.1 min (54 atoms, 51 k-points, cell with vacuum) on 16 vCPUs, summing to 15 min.", "r²SCAN single point, 3 runs (9 atoms): from 2.0 min (1,323 k-points) to 2.2 min (1,530 k-points) on 4 vCPUs (AMD EPYC), summing to 6.2 min.", "Together these used 9.4 vCPU-hours.", "These runs were for 6 cuts of its faces together."]}}